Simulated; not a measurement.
{"material": "amorphous HfTiO₄ on InAlAs₂", "family": "amorphous insulators on silicon, germanium and other cubic channels", "design": {"channel": "InAlAs2", "host": "Ti", "guest": "Hf", "share": 0.5, "nitrogen": 0}, "what": "one periodic stack of amorphous HfTiO₄ and InAlAs₂(001), with two interfaces", "formula": "Al24Hf23In24Ti23As40O104", "method": "A stack is periodic, with two abrupt interfaces on InAlAs₂(001), and has no native oxide, interlayer, hydrogen or fixed charge. Both of the channel's faces end in Al and In. The insulator has just enough extra anions to take the electrons of the faces' cut bonds. The channel is an unstrained, ordered cell of eight atoms, and not a random alloy. The insulator was melted and quenched between the faces by the learned potential PET-MAD, with every mass set to 25 u, under restraints that keep the channel whole, its back bonds free of anions, the anions apart and the film unpolarised. Then r²SCAN relaxed it for up to about eight steps at one k-point, with the channel's inner planes held, and lined up the two sides by the potentials at their atoms. The insulator's edges are medians over 6 cells of the glass alone, which PET-MAD quenched and r²SCAN relaxed. They are from PBE0 with 1/ε∞ of exact exchange, in one snapshot of PET-MAD's zero-point and 300 K vibrations. The channel's edges are HSE06's at r²SCAN's lattice, with the valence edge raised as spin–orbit coupling raises r²SCAN's. The code is our DFT code, but for the channel's lattice and spin–orbit shift and the glass's ε∞, which are VASP's.", "check_against_measurements": {"summary": "This method failed its check, against internal photoemission from one group on 12 channels and photoemission from seven groups on silicon. Between channels, a change in the insulator's conduction edge over the channel's valence edge was 0.68 eV off (root mean square), where 0.5 was allowed and predicting no change gives 0.70. A change of insulator was 0.69 eV off for electrons, against 0.64, and 0.87 for holes, against 0.92. Without silica, both were about twice as far off as predicting no change. Against internal photoemission, the conduction edges of insulators other than silica lay 0.5 eV too low on silicon, on average, and 0.5 eV too high on germanium. Barriers for holes were 0.7 eV too high on average, and Al₂O₃'s and HfO₂'s on silicon 0.9 to 2.3 eV too high. Nine of the alloy channels weren't compared, SiGe among them. The channel's gap, which the barrier for electrons subtracts, is unchecked, as are the density, the permittivity and the bonds.", "properties": {}}, "caveats": ["The potential feels no long-range field, and it sets where the ions near the interface end up, and so the interface's dipole. Melting eight pairs again in r²SCAN moved their mean barriers by up to 0.7 eV, and the standard errors leave that out.", "A stack has a gap if r²SCAN gives it over 0.3 eV at its one k-point. The others are averaged in, and the mean is unsound if they are the majority.", "By our own rule, a cell is partly crystallised if its cations' strongest Bragg peak is over half a perfect crystal's. Glassy ones have 0.15 to 0.4 of it, and some lie between.", "The hybrid's gaps of these glasses can miss those of real films by about 2 eV either way. Silica's is 9.9 eV against a measured 8.9 (Afanas'ev and Stesmans, 2000)."], "this_stack": {"electron_barrier_ev": 0.676, "hole_barrier_ev": 3.092, "r2scan_gap_at_one_k_point_ev": 1.178}, "mean_of_all_stacks": {"electron_barrier_ev": 0.776, "hole_barrier_ev": 2.992, "percent_with_a_gap": 100.0}, "partly_crystallised": false, "strongest_bragg_peak_of_the_cations": 0.316, "mean_atom_of_the_channel_faces": {"bonds_to_insulator_anions": 2.188, "bonds_to_insulator_cations": 0.25, "bonds_along_the_face": 0.0, "share_with_under_four_bonds": 0.0}, "largest_force_left_ev_angstrom": 0.133, "quench_ps": 14.4, "structure_from_learned_potential": {"lattice_angstrom": [[11.771, 0.0, 0.0], [0.0, 11.771, 0.0], [0.0, 0.0, 30.759]], "sites_fractional": [["Al", 0.0089, 0.023, 0.5018], ["In", 0.2414, 0.2457, 0.4726], ["Al", 0.0187, 0.4898, 0.486], ["In", 0.2665, 0.7787, 0.4699], ["Al", 0.489, 0.9811, 0.4665], ["In", 0.7092, 0.2118, 0.4767], ["Al", 0.4767, 0.5173, 0.4949], ["In", 0.7498, 0.7603, 0.4831], ["As", 0.1087, 0.3763, 0.4289], ["As", 0.3819, 0.1253, 0.4261], ["As", 0.0995, 0.8863, 0.4349], ["As", 0.3926, 0.6275, 0.4309], ["As", 0.5986, 0.3752, 0.4348], ["As", 0.8891, 0.1216, 0.4378], ["As", 0.6206, 0.8648, 0.424], ["As", 0.8961, 0.6281, 0.4359], ["Al", 0.9913, 0.245, 0.384], ["In", 0.2399, 0.9944, 0.383], ["Al", 0.0009, 0.7522, 0.3849], ["In", 0.2528, 0.5039, 0.3837], ["Al", 0.5033, 0.2533, 0.3821], ["In", 0.7579, 0.0044, 0.3837], ["Al", 0.4998, 0.7458, 0.3801], ["In", 0.75, 0.4977, 0.3884], ["As", 0.1142, 0.125, 0.3348], ["As", 0.3858, 0.375, 0.3348], ["As", 0.1142, 0.625, 0.3348], ["As", 0.3858, 0.875, 0.3348], ["As", 0.6142, 0.125, 0.3348], ["As", 0.8858, 0.375, 0.3348], ["As", 0.6142, 0.625, 0.3348], ["As", 0.8858, 0.875, 0.3348], ["Al", 0.0, 0.0, 0.287], ["In", 0.25, 0.25, 0.287], ["Al", 0.0, 0.5, 0.287], ["In", 0.25, 0.75, 0.287], ["Al", 0.5, 0.0, 0.287], ["In", 0.75, 0.25, 0.287], ["Al", 0.5, 0.5, 0.287], ["In", 0.75, 0.75, 0.287], ["As", 0.1142, 0.375, 0.2392], ["As", 0.3858, 0.125, 0.2392], ["As", 0.1142, 0.875, 0.2392], ["As", 0.3858, 0.625, 0.2392], ["As", 0.6142, 0.375, 0.2392], ["As", 0.8858, 0.125, 0.2392], ["As", 0.6142, 0.875, 0.2392], ["As", 0.8858, 0.625, 0.2392], ["Al", 0.0, 0.25, 0.1913], ["In", 0.25, 0.0, 0.1913], ["Al", 0.0, 0.75, 0.1913], ["In", 0.25, 0.5, 0.1913], ["Al", 0.5, 0.25, 0.1913], ["In", 0.75, 0.0, 0.1913], ["Al", 0.5, 0.75, 0.1913], ["In", 0.75, 0.5, 0.1913], ["As", 0.1142, 0.125, 0.1435], ["As", 0.3858, 0.375, 0.1435], ["As", 0.1142, 0.625, 0.1435], ["As", 0.3858, 0.875, 0.1435], ["As", 0.6142, 0.125, 0.1435], ["As", 0.8858, 0.375, 0.1435], ["As", 0.6142, 0.625, 0.1435], ["As", 0.8858, 0.875, 0.1435], ["Al", 0.0011, 0.9999, 0.0963], ["In", 0.2475, 0.2537, 0.0951], ["Al", 0.004, 0.5041, 0.092], ["In", 0.2418, 0.7528, 0.095], ["Al", 0.505, 0.0013, 0.0965], ["In", 0.7499, 0.2499, 0.0974], ["Al", 0.4975, 0.5067, 0.0968], ["In", 0.7503, 0.7464, 0.0926], ["As", 0.1182, 0.3757, 0.0425], ["As", 0.4073, 0.1443, 0.0525], ["As", 0.1085, 0.8802, 0.0445], ["As", 0.3779, 0.6266, 0.0492], ["As", 0.6328, 0.3962, 0.0548], ["As", 0.8896, 0.1293, 0.0513], ["As", 0.609, 0.8755, 0.0452], ["As", 0.8939, 0.6322, 0.0419], ["Al", 0.9779, 0.2616, 0.9971], ["In", 0.281, 0.9951, 0.0158], ["Al", 0.9804, 0.7743, 0.9896], ["In", 0.2833, 0.4718, 0.9964], ["Al", 0.519, 0.2889, 0.005], ["In", 0.7718, 0.9888, 0.0067], ["Al", 0.4655, 0.7679, 0.9995], ["In", 0.7764, 0.4817, 0.9965], ["O", 0.9586, 0.2629, 0.6934], ["O", 0.6421, 0.1, 0.6952], ["Hf", 0.7854, 0.1453, 0.8225], ["Ti", 0.1214, 0.6488, 0.5624], ["Hf", 0.4384, 0.3453, 0.6355], ["O", 0.7557, 0.5265, 0.6077], ["O", 0.1196, 0.0736, 0.7024], ["Hf", 0.1474, 0.2396, 0.6693], ["O", 0.6678, 0.7341, 0.7611], ["Hf", 0.8637, 0.5736, 0.5593], ["Ti", 0.6162, 0.6087, 0.7951], ["O", 0.4695, 0.1985, 0.6074], ["O", 0.5832, 0.5623, 0.6998], ["O", 0.4126, 0.4606, 0.586], ["Ti", 0.2685, 0.0002, 0.6916], ["O", 0.0533, 0.7154, 0.9461], ["O", 0.984, 0.8225, 0.6853], ["O", 0.1083, 0.1577, 0.8643], ["O", 0.0427, 0.4878, 0.7686], ["Hf", 0.0114, 0.7285, 0.885], ["O", 0.5644, 0.96, 0.7767], ["Hf", 0.6778, 0.6531, 0.8921], ["Ti", 0.5318, 0.272, 0.8278], ["O", 0.8419, 0.7243, 0.8984], ["O", 0.9953, 0.5912, 0.8478], ["O", 0.0513, 0.1667, 0.965], ["Hf", 0.2918, 0.4265, 0.882], ["O", 0.8343, 0.1413, 0.7573], ["Ti", 0.7087, 0.4978, 0.6671], ["O", 0.444, 0.1679, 0.8046], ["O", 0.993, 0.573, 0.6063], ["O", 0.1498, 0.3925, 0.8401], ["O", 0.4277, 0.3482, 0.8606], ["O", 0.3607, 0.824, 0.7975], ["O", 0.2616, 0.5814, 0.8467], ["O", 0.291, 0.4423, 0.7704], ["O", 0.1974, 0.672, 0.7723], ["O", 0.4771, 0.644, 0.5331], ["O", 0.9122, 0.0391, 0.6957], ["O", 0.2055, 0.9879, 0.8945], ["O", 0.5854, 0.4538, 0.5265], ["Hf", 0.7927, 0.1716, 0.6912], ["O", 0.6036, 0.2216, 0.9676], ["Hf", 0.5909, 0.5507, 0.5757], ["O", 0.0866, 0.197, 0.6143], ["O", 0.2603, 0.0541, 0.5761], ["O", 0.741, 0.9853, 0.8483], ["Ti", 0.3923, 0.0693, 0.6116], ["O", 0.8727, 0.8676, 0.9707], ["O", 0.2307, 0.3135, 0.9227], ["Hf", 0.0731, 0.776, 0.7424], ["O", 0.2626, 0.366, 0.6393], ["O", 0.6671, 0.8658, 0.6777], ["Ti", 0.3872, 0.0187, 0.7985], ["O", 0.3797, 0.0189, 0.736], ["O", 0.4055, 0.8833, 0.4975], ["O", 0.755, 0.6677, 0.6716], ["O", 0.6726, 0.2528, 0.7918], ["Hf", 0.5421, 0.9731, 0.71], ["O", 0.1182, 0.4032, 0.6947], ["O", 0.3333, 0.5837, 0.6991], ["O", 0.8541, 0.761, 0.6057], ["O", 0.0679, 0.2176, 0.7659], ["O", 0.463, 0.6252, 0.7721], ["Ti", 0.7113, 0.8224, 0.6222], ["O", 0.9665, 0.9021, 0.8783], ["O", 0.1356, 0.1164, 0.499], ["O", 0.2313, 0.8472, 0.7159], ["Hf", 0.5949, 0.8917, 0.8359], ["O", 0.3456, 0.447, 0.505], ["O", 0.7302, 0.9644, 0.5967], ["Hf", 0.8101, 0.9001, 0.9067], ["O", 0.5877, 0.4392, 0.6319], ["O", 0.6548, 0.83, 0.8993], ["Ti", 0.6332, 0.0113, 0.5464], ["Ti", 0.1409, 0.155, 0.5594], ["O", 0.0883, 0.9338, 0.5432], ["Hf", 0.4362, 0.473, 0.739], ["Hf", 0.0319, 0.2659, 0.8262], ["Ti", 0.5, 0.5359, 0.9414], ["O", 0.6315, 0.8649, 0.527], ["O", 0.4857, 0.7964, 0.7095], ["O", 0.6279, 0.1907, 0.8672], ["Hf", 0.9355, 0.6594, 0.6572], ["O", 0.2214, 0.5666, 0.5988], ["O", 0.8224, 0.1811, 0.6271], ["Ti", 0.2745, 0.4413, 0.5557], ["O", 0.9593, 0.0812, 0.8157], ["Hf", 0.176, 0.1554, 0.925], ["Ti", 0.99, 0.0836, 0.7527], ["Ti", 0.9587, 0.8446, 0.5631], ["Ti", 0.0193, 0.9619, 0.6621], ["O", 0.4522, 0.9684, 0.854], ["Hf", 0.4742, 0.8071, 0.5527], ["O", 0.3443, 0.7871, 0.8892], ["O", 0.9065, 0.4541, 0.5196], ["O", 0.5808, 0.0758, 0.4939], ["O", 0.9739, 0.6988, 0.5353], ["O", 0.7382, 0.5372, 0.7601], ["Ti", 0.8502, 0.0919, 0.583], ["O", 0.74, 0.1358, 0.5427], ["O", 0.3016, 0.079, 0.9567], ["O", 0.8715, 0.3818, 0.7725], ["O", 0.451, 0.3465, 0.6991], ["O", 0.9373, 0.6988, 0.7661], ["O", 0.4198, 0.9774, 0.6593], ["O", 0.0493, 0.9323, 0.7703], ["O", 0.4996, 0.989, 0.575], ["Ti", 0.2031, 0.8832, 0.5842], ["O", 0.3303, 0.5278, 0.9332], ["O", 0.5295, 0.5494, 0.8862], ["Hf", 0.2042, 0.5288, 0.663], ["O", 0.292, 0.1438, 0.6609], ["O", 0.131, 0.521, 0.5242], ["Ti", 0.7146, 0.3811, 0.7595], ["O", 0.0888, 0.6376, 0.6884], ["O", 0.7427, 0.5762, 0.8382], ["O", 0.4525, 0.4042, 0.9805], ["O", 0.0878, 0.7775, 0.6013], ["O", 0.8808, 0.355, 0.9788], ["O", 0.3454, 0.8358, 0.5932], ["O", 0.7531, 0.0424, 0.9396], ["O", 0.2179, 0.7455, 0.5355], ["O", 0.5624, 0.4307, 0.7852], ["Ti", 0.2837, 0.7406, 0.8407], ["O", 0.9737, 0.1267, 0.5473], ["O", 0.6802, 0.5403, 0.944], ["Hf", 0.3649, 0.9448, 0.9167], ["O", 0.8757, 0.2642, 0.8502], ["Ti", 0.9704, 0.4001, 0.7189], ["O", 0.7238, 0.3477, 0.7009], ["O", 0.3719, 0.8683, 0.9781], ["O", 0.887, 0.502, 0.6857], ["O", 0.1386, 0.8026, 0.845], ["O", 0.2423, 0.0282, 0.8083], ["Hf", 0.0974, 0.9822, 0.8405], ["Hf", 0.8934, 0.5615, 0.7972], ["O", 0.514, 0.0268, 0.9298], ["O", 0.5165, 0.6809, 0.9591], ["O", 0.9476, 0.9691, 0.6103], ["O", 0.5838, 0.7211, 0.8366], ["Hf", 0.3488, 0.7365, 0.7407], ["O", 0.5902, 0.7384, 0.6024], ["O", 0.886, 0.9205, 0.5197], ["Ti", 0.1791, 0.5144, 0.7972], ["Ti", 0.6227, 0.1251, 0.9242], ["Ti", 0.6276, 0.7177, 0.7067], ["O", 0.7222, 0.6433, 0.5355], ["O", 0.176, 0.9446, 0.6415], ["O", 0.2207, 0.2896, 0.5461]]}, "structure_after_r2scan": {"lattice_angstrom": [[11.771, 0.0, 0.0], [0.0, 11.771, 0.0], [0.0, 0.0, 30.759]], "sites_fractional": [["Al", 0.9989, 0.0123, 0.5015], ["In", 0.2303, 0.2316, 0.4713], ["Al", 0.0101, 0.4847, 0.4818], ["In", 0.2558, 0.7692, 0.4695], ["Al", 0.4833, 0.9726, 0.4647], ["In", 0.7019, 0.2048, 0.4768], ["Al", 0.4652, 0.5032, 0.4915], ["In", 0.745, 0.754, 0.4818], ["As", 0.1051, 0.3681, 0.4275], ["As", 0.3783, 0.1214, 0.4262], ["As", 0.0945, 0.8824, 0.4344], ["As", 0.3862, 0.6237, 0.4302], ["As", 0.5967, 0.3715, 0.4347], ["As", 0.8833, 0.1191, 0.4384], ["As", 0.6186, 0.8591, 0.423], ["As", 0.8923, 0.6258, 0.4349], ["Al", 0.9873, 0.2406, 0.3833], ["In", 0.2368, 0.9906, 0.3826], ["Al", 0.9988, 0.7496, 0.3839], ["In", 0.2486, 0.4983, 0.3832], ["Al", 0.4999, 0.2504, 0.3818], ["In", 0.7549, 0.0019, 0.3835], ["Al", 0.4954, 0.7423, 0.3797], ["In", 0.7473, 0.4947, 0.3877], ["As", 0.1142, 0.125, 0.3348], ["As", 0.3858, 0.375, 0.3348], ["As", 0.1142, 0.625, 0.3348], ["As", 0.3858, 0.875, 0.3348], ["As", 0.6142, 0.125, 0.3348], ["As", 0.8858, 0.375, 0.3348], ["As", 0.6142, 0.625, 0.3348], ["As", 0.8858, 0.875, 0.3348], ["Al", 0.0, 0.0, 0.287], ["In", 0.25, 0.25, 0.287], ["Al", 0.0, 0.5, 0.287], ["In", 0.25, 0.75, 0.287], ["Al", 0.5, 0.0, 0.287], ["In", 0.75, 0.25, 0.287], ["Al", 0.5, 0.5, 0.287], ["In", 0.75, 0.75, 0.287], ["As", 0.1142, 0.375, 0.2392], ["As", 0.3858, 0.125, 0.2392], ["As", 0.1142, 0.875, 0.2392], ["As", 0.3858, 0.625, 0.2392], ["As", 0.6142, 0.375, 0.2392], ["As", 0.8858, 0.125, 0.2392], ["As", 0.6142, 0.875, 0.2392], ["As", 0.8858, 0.625, 0.2392], ["Al", 0.0, 0.25, 0.1913], ["In", 0.25, 0.0, 0.1913], ["Al", 0.0, 0.75, 0.1913], ["In", 0.25, 0.5, 0.1913], ["Al", 0.5, 0.25, 0.1913], ["In", 0.75, 0.0, 0.1913], ["Al", 0.5, 0.75, 0.1913], ["In", 0.75, 0.5, 0.1913], ["As", 0.1142, 0.125, 0.1435], ["As", 0.3858, 0.375, 0.1435], ["As", 0.1142, 0.625, 0.1435], ["As", 0.3858, 0.875, 0.1435], ["As", 0.6142, 0.125, 0.1435], ["As", 0.8858, 0.375, 0.1435], ["As", 0.6142, 0.625, 0.1435], ["As", 0.8858, 0.875, 0.1435], ["Al", 0.0031, 0.9986, 0.0962], ["In", 0.246, 0.2548, 0.0956], ["Al", 0.0032, 0.5041, 0.0921], ["In", 0.2454, 0.7501, 0.0946], ["Al", 0.5048, 0.0004, 0.0963], ["In", 0.7495, 0.2503, 0.0981], ["Al", 0.4998, 0.5043, 0.0957], ["In", 0.7508, 0.7459, 0.0932], ["As", 0.1167, 0.3752, 0.0419], ["As", 0.4056, 0.1457, 0.0526], ["As", 0.1121, 0.8787, 0.0441], ["As", 0.3817, 0.6254, 0.0468], ["As", 0.6303, 0.3887, 0.0523], ["As", 0.8918, 0.1319, 0.0525], ["As", 0.6089, 0.8728, 0.0448], ["As", 0.8923, 0.6316, 0.0418], ["Al", 0.9758, 0.2599, 0.9968], ["In", 0.2824, 0.9971, 0.0151], ["Al", 0.9816, 0.7751, 0.9908], ["In", 0.2817, 0.4708, 0.9958], ["Al", 0.5115, 0.2833, 0.0029], ["In", 0.7701, 0.9937, 0.0094], ["Al", 0.4703, 0.7653, 0.9968], ["In", 0.7758, 0.4788, 0.9965], ["O", 0.9369, 0.2529, 0.6922], ["O", 0.6277, 0.0792, 0.6987], ["Hf", 0.7838, 0.146, 0.8219], ["Ti", 0.1113, 0.6383, 0.5627], ["Hf", 0.4172, 0.3331, 0.633], ["O", 0.7445, 0.5028, 0.6033], ["O", 0.0991, 0.0483, 0.7023], ["Hf", 0.1273, 0.2258, 0.6743], ["O", 0.6637, 0.7233, 0.7588], ["Hf", 0.8546, 0.5559, 0.5566], ["Ti", 0.6013, 0.6335, 0.8015], ["O", 0.447, 0.182, 0.6086], ["O", 0.5814, 0.5355, 0.7036], ["O", 0.3836, 0.4386, 0.5824], ["Ti", 0.2518, 0.9845, 0.6906], ["O", 0.0509, 0.7131, 0.9467], ["O", 0.9608, 0.8033, 0.6846], ["O", 0.1025, 0.1532, 0.8642], ["O", 0.0218, 0.4368, 0.7803], ["Hf", 0.9972, 0.7179, 0.8871], ["O", 0.5464, 0.9492, 0.7823], ["Hf", 0.6698, 0.6621, 0.8987], ["Ti", 0.5156, 0.2595, 0.8245], ["O", 0.8347, 0.7228, 0.9084], ["O", 0.9764, 0.5815, 0.8497], ["O", 0.0489, 0.1623, 0.9654], ["Hf", 0.2898, 0.4174, 0.8827], ["O", 0.8247, 0.1219, 0.7573], ["Ti", 0.6906, 0.4774, 0.6624], ["O", 0.4239, 0.1529, 0.8038], ["O", 0.9787, 0.5599, 0.6047], ["O", 0.1559, 0.3758, 0.8416], ["O", 0.4226, 0.3326, 0.8623], ["O", 0.3366, 0.7999, 0.7982], ["O", 0.2518, 0.5688, 0.846], ["O", 0.2699, 0.429, 0.7672], ["O", 0.1724, 0.647, 0.7698], ["O", 0.4645, 0.6324, 0.5306], ["O", 0.8951, 0.0237, 0.6943], ["O", 0.1906, 0.9799, 0.8968], ["O", 0.5678, 0.4392, 0.5258], ["Hf", 0.775, 0.156, 0.6925], ["O", 0.5783, 0.204, 0.9633], ["Hf", 0.584, 0.5444, 0.5715], ["O", 0.0753, 0.1876, 0.6171], ["O", 0.2434, 0.0449, 0.5771], ["O", 0.7347, 0.9949, 0.8535], ["Ti", 0.3822, 0.0456, 0.6102], ["O", 0.8763, 0.8748, 0.9738], ["O", 0.2271, 0.311, 0.9252], ["Hf", 0.0489, 0.7515, 0.7416], ["O", 0.246, 0.3503, 0.6457], ["O", 0.6475, 0.8474, 0.6779], ["Ti", 0.3652, 0.0063, 0.7974], ["O", 0.3634, 0.9905, 0.7358], ["O", 0.3976, 0.875, 0.4951], ["O", 0.7289, 0.6525, 0.666], ["O", 0.6649, 0.2379, 0.788], ["Hf", 0.5281, 0.9525, 0.7144], ["O", 0.0959, 0.3939, 0.6969], ["O", 0.3169, 0.573, 0.6983], ["O", 0.8395, 0.7468, 0.6044], ["O", 0.0624, 0.1971, 0.7602], ["O", 0.4593, 0.6085, 0.773], ["Ti", 0.6961, 0.8063, 0.6227], ["O", 0.9545, 0.8917, 0.8775], ["O", 0.1245, 0.1072, 0.5003], ["O", 0.2079, 0.8253, 0.7166], ["Hf", 0.5775, 0.9137, 0.848], ["O", 0.3337, 0.4308, 0.4991], ["O", 0.7195, 0.9475, 0.5958], ["Hf", 0.8091, 0.9011, 0.9113], ["O", 0.5621, 0.4404, 0.6281], ["O", 0.6538, 0.8351, 0.9046], ["Ti", 0.6266, 0.998, 0.5446], ["Ti", 0.1248, 0.1481, 0.5611], ["O", 0.0753, 0.919, 0.5417], ["Hf", 0.4181, 0.4592, 0.738], ["Hf", 0.0362, 0.2598, 0.8202], ["Ti", 0.4959, 0.5325, 0.9394], ["O", 0.6204, 0.8517, 0.5248], ["O", 0.469, 0.7759, 0.711], ["O", 0.6299, 0.1945, 0.865], ["Hf", 0.9157, 0.6424, 0.6552], ["O", 0.2029, 0.5497, 0.5987], ["O", 0.8028, 0.1639, 0.6283], ["Ti", 0.257, 0.4314, 0.5489], ["O", 0.9547, 0.0747, 0.8159], ["Hf", 0.1705, 0.1535, 0.9246], ["Ti", 0.9772, 0.0603, 0.7522], ["Ti", 0.9459, 0.8302, 0.5623], ["Ti", 0.0035, 0.9427, 0.6629], ["O", 0.4099, 0.9554, 0.8518], ["Hf", 0.4624, 0.797, 0.5496], ["O", 0.3278, 0.7774, 0.8939], ["O", 0.9008, 0.4412, 0.5158], ["O", 0.5768, 0.0652, 0.4925], ["O", 0.9621, 0.6866, 0.5346], ["O", 0.6929, 0.5092, 0.7795], ["Ti", 0.838, 0.0764, 0.5846], ["O", 0.733, 0.1216, 0.5429], ["O", 0.3048, 0.079, 0.9538], ["O", 0.8363, 0.3783, 0.7629], ["O", 0.4408, 0.3405, 0.6956], ["O", 0.9197, 0.654, 0.7626], ["O", 0.4096, 0.9649, 0.6599], ["O", 0.0182, 0.9072, 0.7684], ["O", 0.4914, 0.9803, 0.5725], ["Ti", 0.1906, 0.8739, 0.5829], ["O", 0.3286, 0.5266, 0.9318], ["O", 0.5283, 0.5469, 0.8841], ["Hf", 0.1869, 0.5129, 0.6633], ["O", 0.2703, 0.1271, 0.6661], ["O", 0.1211, 0.5183, 0.5204], ["Ti", 0.6753, 0.3677, 0.7555], ["O", 0.0678, 0.6208, 0.687], ["O", 0.7382, 0.6118, 0.842], ["O", 0.4487, 0.4009, 0.9785], ["O", 0.0747, 0.7659, 0.5999], ["O", 0.8784, 0.3515, 0.9768], ["O", 0.3377, 0.8401, 0.5915], ["O", 0.7509, 0.0471, 0.942], ["O", 0.2124, 0.7362, 0.5367], ["O", 0.5181, 0.3777, 0.781], ["Ti", 0.2696, 0.7286, 0.8452], ["O", 0.963, 0.1122, 0.5486], ["O", 0.6744, 0.5341, 0.9447], ["Hf", 0.3527, 0.9393, 0.9163], ["O", 0.8784, 0.2745, 0.8412], ["Ti", 0.9453, 0.388, 0.7179], ["O", 0.7003, 0.3317, 0.6957], ["O", 0.3781, 0.8707, 0.9776], ["O", 0.8625, 0.4892, 0.6826], ["O", 0.1252, 0.7906, 0.8465], ["O", 0.2165, 0.0123, 0.8037], ["Hf", 0.0863, 0.9743, 0.8435], ["Hf", 0.8682, 0.5362, 0.8025], ["O", 0.5229, 0.0082, 0.9111], ["O", 0.5207, 0.6834, 0.9538], ["O", 0.936, 0.9537, 0.6101], ["O", 0.5652, 0.7447, 0.8407], ["Hf", 0.3252, 0.7213, 0.7413], ["O", 0.5758, 0.7287, 0.5994], ["O", 0.8748, 0.9067, 0.518], ["Ti", 0.1635, 0.4976, 0.798], ["Ti", 0.6232, 0.1208, 0.9196], ["Ti", 0.609, 0.6971, 0.7063], ["O", 0.7138, 0.6289, 0.5327], ["O", 0.1626, 0.9253, 0.6416], ["O", 0.2022, 0.2822, 0.5454]]}, "definitions": "The barrier for holes is the channel's valence edge less the insulator's, and that for electrons is the insulator's conduction edge less the channel's. By our own rule, the glass's valence edge passes over one filled level for every 20 anions, which in oxides usually puts it 0.2 to 0.7 eV under the highest, and with nitrogen can put it further. Its conduction edge passes over up to as many empty levels that are spread over fewer than ten atoms.", "run_times": ["r²SCAN and HSE06 on the channel's crystal in our DFT code (8 atoms): 322 s on 16 vCPUs (Intel Xeon).", "melt, quench and vibrations of the glass with PET-MAD, 6 runs (102 atoms): 2,140 to 2,190 s each on 4 vCPUs (AMD EPYC).", "r²SCAN relaxation of the glass in our DFT code, 6 runs (102 atoms): 198 to 529 s each on 16 vCPUs (AMD EPYC, Intel Xeon).", "levels of the glass in our DFT code, once with HSE06 and twice with dielectric-dependent PBE0, 6 runs (102 atoms): 435 to 1,007 s each on 16 vCPUs (AMD EPYC, Intel Xeon).", "melt and quench of the insulator on the channel with PET-MAD, 10 runs (238 atoms): 1,167 to 1,710 s each on 16 vCPUs (AMD EPYC).", "r²SCAN relaxation of the stack in our DFT code, 10 runs (238 atoms): 309 to 554 s each on 16 vCPUs (AMD EPYC, Intel Xeon)."]}